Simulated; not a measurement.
{"formula": "Rb2LiCuCl4", "space_group": "Fddd", "property": "spin–orbit splittings at the band edges", "method": {"name": "r²SCAN with spin–orbit coupling", "program": "dft", "known_error": "In our tests on 11 semiconductors with no atom heavier than tellurium, r²SCAN's split-off energies were typically 5% under the measured ones (in Carrier and Wei, arXiv:cond-mat/0403409), while its gaps are usually too narrow, and its spin splittings have had only one test against measurement (Sakano et al., arXiv:1205.3005)."}, "notes": ["The bands, and so the gap, were made self-consistent with spin–orbit coupling, with no atom moved.", "The crystal has an inversion, which with time reversal keeps every level twofold, so no band's spins are split.", "Coordinates of k are in the reciprocal axes of the conventional cell.", "The remaining notes are on the crystal's structure and ground state.", "r²SCAN binds monovalent Cu in halides too weakly against divalent Cu and the metal, by 0.3 to 0.5 eV for each Cu atom in our tests against measurement. So it makes the real CuCl, CuBr and CuI unstable, and halides with less Cu too stable.", "r²SCAN+rVV10 puts Cu's and Ag's filled d levels too high, so such a compound's gap is typically 1 to 2 eV too narrow, and can close."], "values": {"r²SCAN_gap_without_the_coupling_eV": 3.01, "r²SCAN_gap_with_the_coupling_eV": 2.99, "valence_top_at": "near k = (0.29, 0.96, 0.96)", "conduction_bottom_at": "Γ", "valence_spin_splitting_meV": 0, "valence_spin_splitting_coefficient_α_eV_Å": 0, "conduction_spin_splitting_meV": 0, "conduction_spin_splitting_coefficient_α_eV_Å": 0}, "structure": {"origin_choice": 2, "cell": {"a": 5.473, "b": 13.167, "c": 22.973}, "sites": [["Rb", "16g", 0.125, 0.125, 0.4477], ["Li", "8a", 0.125, 0.125, 0.125], ["Cu", "8b", 0.125, 0.125, 0.625], ["Cl", "32h", 0.1197, 0.2697, 0.9301]], "relaxed_in": "r²SCAN+rVV10", "starting_structure": "a calculated one from the Alexandria database"}, "ground_state": {"method": "r²SCAN+rVV10", "program": "dft", "energy_above_hull_meV_per_atom": 26, "magnetic_order": "none"}, "notes_on_the_results": {"notes": ["Without the coupling, neither edge is a threefold level that lies clear of the other bands, so no split-off energy is given."]}, "run_times": {"this_property": ["r²SCAN single point (16 atoms, 20 k-points): 12 s on 4 vCPUs (Intel Xeon).", "r²SCAN single point (16 atoms, 160 k-points): 9 s on 16 vCPUs (Intel Xeon).", "r²SCAN single point with band energies (16 atoms, 20 k-points, bands at 42 k-points): 12 s on 16 vCPUs (Intel Xeon).", "r²SCAN single point with band energies, 2 runs (16 atoms, 20 k-points): 21 s (bands at 15 k-points) and 22 s (bands at 22 k-points) on 4 vCPUs (Intel Xeon).", "r²SCAN+SOC single point with band energies (16 atoms, 20 k-points, with a search for the band edges over many further k-points): 39 s on 16 vCPUs (Intel Xeon).", "Together these used 20 vCPU-minutes."]}}